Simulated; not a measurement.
{"material": "amorphous SiO₂/largely crystalline HfO₂ with an oxide layer of 50% Dy and 50% La, at 3.6×10¹⁴ cations/cm²", "family": "thinner and thicker dipole layers between amorphous silica and largely crystalline hafnia", "design": {"dopant": "La", "codopant": "Dy", "share": 50, "cations": 4}, "added_cations_1e14_per_cm2": {"Dy": 1.81, "La": 1.81}, "method": "Learned potentials made this structure. NEP89 quenched the two films, and PET-MAD relaxed them, and then, with every mass set to 25 u, melted the middle of the stack at 5000 K, held it at 3200 K for 4.5 ps, cooled it to 1400 K in 9 ps and then to 100 K, and relaxed it. r²SCAN in our DFT code at 500 eV (PAW, Γ point, dipole correction) then relaxed it for up to 12 steps, towards 0.12 eV/Å. Atoms tagged 0 stayed where the potentials put them, and those tagged 2 moved as one body. The undoped stacks' and crystalline oxides' values were calculated beforehand in our DFT code, with the same PAW files. A threshold shift is the vacuum step of a blank, which is the same stack with a layer of HfO₂, less this stack's. The learned potential is poor for open 4f shells, so it melted Y in place of Dy, and only the DFT relaxation tells the two apart. There Dy is trivalent, with its 4f electrons held in the core, so their levels are left out of the gap. The blank's layer has as many cations as this one. What HSE06 adds to the blank is taken from a blank with eight. No cell was tested for whether bonds still join the silica to the hafnia.", "check_against_measurements": "At this dose the method failed its check. With La, Al and Y, mean shifts from the blank were 0.165 V off, where predicting no shift gives 0.166, though the three came out in the measured order. From the stack with no layer, which wasn't the check's zero, they were 0.05 V off. The measured values were interpolated or scaled from other doses, and the other elements and quantities are unchecked at this one. Measured with Dy alone, in other stacks: about −0.25 V from a 1 nm cap, of which an unknown share reached the interface (Van Elshocht et al., Journal of Vacuum Science and Technology B 27, 209, 2009). Measured with La alone, in other stacks: −55 mV for each 10¹⁴/cm² (Suarez-Segovia et al., IEEE Electron Device Letters), and −0.35 V from a cap of unknown dose (Sato et al., VLSI Symposium 2008).", "limits": "There is no silicon channel, gate metal or fixed charge, and the layer was put at the interface by hand. The potentials have no explicit long-range electrostatics. PET-MAD's energies favour large dipoles more than r²SCAN's do, so it probably exaggerates differences between layers. The slab's free faces can set its gap. The melt's height is fixed by an assumed volume for each oxide, which the added thickness mostly repeats.", "note": "This is one small glass. Its step scatters from glass to glass by 0.6 to 1.2 V, depending on the layer, so only the mean of many is a prediction. A state's shares are as our DFT code divides it among the atoms, and another division would give other shares.", "caution": "Some of these results are doubtful; see the notes after them.", "zero_of_the_shifts": "The blank only adds HfO₂ to HfO₂, which should shift nothing, yet its vacuum step lies 0.21 ± 0.05 V from that of the stack with no layer, for an unknown cause. So the zero of these shifts is unsure by about that much, and those from the blank were mostly more negative than the measured ones.", "threshold_shift_of_all_cells_V": {"mean": -0.312, "standard_error": 0.072, "cells": 128, "mean_from_the_stack_with_no_layer": -0.099}, "r2SCAN": {"vacuum_step_hafnia_less_silica_eV": -1.736, "slab_gap_eV": 4.113, "highest_filled_state_shares": {"O": 0.95, "Si": 0.03, "Hf": 0.0, "La": 0.02, "Dy": 0.0}, "lowest_empty_state_shares": {"O": 0.46, "Si": 0.0, "Hf": 0.53, "La": 0.01, "Dy": 0.0}, "threshold_shift_V": 0.777, "largest_force_left_eV_per_angstrom": 0.174, "dopants": {"Dy": {"effective_coordination_number": 5.69, "oxygen_bond_angstrom": 2.341, "share_of_its_oxygens_on_Si": 0.18, "share_of_its_oxygens_on_Hf": 0.91}, "La": {"effective_coordination_number": 4.14, "oxygen_bond_angstrom": 2.338, "share_of_its_oxygens_on_Si": 0.62, "share_of_its_oxygens_on_Hf": 0.5}}, "Si_O_Si_bridges": 44, "oxygens_on_one_Si": 8, "O_O_bonds": 0}, "structure_from_the_learned_potentials": {"cell_angstrom": [10.5, 10.5, 28.0], "elements": "O O O Si O O Si Si O O O O O O Si O O Si Si O O O Si O O Si Si Si Si O O O Si Si O O O O O O O O O Si O Si O O O O O O Si Si Si O Si O Si O Si O O Si O Si Si O O O O O O O Hf O O O Hf O O O Hf O O O O Hf Hf Hf O Hf Hf Hf O Hf Hf O Hf O Hf Hf O O O Hf Hf O O O O O Hf O O O Hf O O O Hf Hf O Hf O Hf Hf O O O O O O O O O Hf O O O O O O O O La O O O O La Dy Dy O", "tags": "0010101110110011100001100000111101010111100011001100110001111111000011002121222112111212221121211121112122122111121222122221211111122211222212121111111111", "positions_angstrom": [[1.993, 1.491, 8.892], [4.124, 2.274, 7.495], [2.293, 6.724, 11.726], [9.264, 4.665, 5.97], [8.87, 9.796, 10.555], [5.684, 2.677, 5.463], [4.77, 9.469, 9.56], [3.384, 3.636, 11.175], [9.784, 8.466, 12.603], [8.797, 4.752, 7.525], [6.931, 8.241, 12.589], [0.831, 5.788, 9.853], [2.145, 7.383, 7.955], [10.11, 0.345, 8.647], [6.232, 4.622, 10.816], [8.473, 7.364, 10.555], [3.531, 3.689, 9.585], [0.971, 0.713, 7.884], [4.201, 2.12, 5.889], [4.209, 0.537, 5.527], [8.827, 8.846, 5.98], [3.425, 2.121, 11.613], [8.597, 0.148, 9.222], [0.707, 1.694, 6.602], [6.186, 9.282, 5.96], [2.077, 8.446, 6.722], [9.853, 7.606, 6.29], [4.667, 9.713, 6.348], [1.934, 10.344, 13.32], [4.209, 8.096, 12.584], [7.187, 3.522, 11.551], [6.543, 4.498, 9.228], [0.854, 7.152, 8.92], [8.314, 2.59, 10.812], [7.365, 2.613, 7.594], [4.768, 4.43, 11.563], [4.688, 10.034, 7.936], [3.445, 8.64, 10.08], [10.475, 5.538, 12.626], [0.493, 8.258, 10.092], [1.818, 9.241, 12.154], [10.065, 7.369, 7.916], [2.804, 2.816, 5.316], [7.881, 3.848, 8.512], [4.86, 0.217, 10.625], [4.432, 0.93, 12.019], [1.689, 9.894, 7.327], [1.978, 3.761, 7.593], [9.485, 2.128, 11.756], [6.366, 6.168, 11.271], [3.549, 8.567, 6.047], [7.71, 10.076, 7.983], [2.947, 8.205, 11.608], [9.857, 1.613, 13.218], [2.926, 2.761, 8.462], [8.186, 3.61, 5.297], [1.425, 3.113, 6.208], [6.071, 8.508, 9.92], [9.643, 8.438, 10.997], [5.637, 1.526, 12.908], [6.961, 7.71, 11.058], [7.741, 1.36, 9.924], [3.524, 0.218, 13.175], [1.128, 5.604, 11.492], [9.304, 6.249, 5.554], [7.235, 2.443, 5.972], [7.643, 9.903, 6.373], [7.726, 0.898, 5.681], [8.95, 3.54, 9.674], [2.011, 4.234, 11.713], [0.268, 4.088, 5.637], [0.856, 7.983, 5.739], [8.438, 4.809, 22.65], [7.101, 9.284, 18.164], [1.893, 3.057, 22.274], [3.521, 10.194, 17.302], [8.435, 1.31, 22.646], [0.422, 10.058, 20.889], [9.808, 8.307, 21.175], [5.951, 0.596, 15.802], [5.892, 6.613, 17.566], [0.42, 3.059, 20.887], [2.86, 4.049, 15.883], [8.943, 10.334, 16.344], [9.865, 4.866, 18.933], [3.145, 10.064, 20.691], [4.247, 8.324, 19.035], [1.894, 10.058, 22.276], [1.894, 6.556, 22.27], [7.145, 6.557, 22.278], [9.663, 2.825, 14.278], [2.047, 0.665, 16.385], [4.56, 8.309, 21.172], [2.422, 9.273, 18.76], [3.188, 8.31, 22.642], [3.93, 6.451, 18.185], [6.023, 4.89, 16.348], [4.402, 4.12, 14.425], [7.141, 3.057, 22.275], [2.411, 4.862, 17.935], [8.604, 3.124, 18.519], [0.586, 5.876, 17.603], [0.745, 1.308, 22.702], [7.002, 5.867, 14.864], [3.188, 4.807, 22.641], [9.808, 1.308, 21.175], [9.027, 10.104, 18.338], [5.997, 8.311, 22.703], [5.67, 3.056, 20.884], [9.635, 1.37, 19.123], [4.593, 1.37, 19.038], [0.844, 1.025, 13.053], [5.077, 2.148, 14.708], [3.147, 6.559, 20.686], [4.003, 5.85, 16.165], [5.673, 6.559, 20.888], [4.555, 1.307, 21.175], [0.747, 4.81, 22.7], [9.463, 6.468, 16.578], [8.396, 10.058, 20.691], [7.143, 10.058, 22.275], [9.806, 4.808, 21.175], [8.438, 8.308, 22.648], [8.24, 1.679, 15.717], [0.747, 8.305, 22.701], [3.538, 3.083, 18.618], [5.784, 0.211, 17.754], [0.936, 10.258, 17.836], [1.029, 4.988, 15.737], [2.092, 2.458, 17.388], [7.34, 4.55, 17.86], [8.395, 6.558, 20.692], [0.422, 6.557, 20.881], [5.996, 4.808, 22.699], [6.812, 3.089, 15.303], [4.628, 3.306, 16.901], [4.559, 4.807, 21.17], [5.994, 1.307, 22.701], [3.141, 3.053, 20.688], [3.187, 1.309, 22.65], [4.586, 4.785, 19.125], [8.392, 3.061, 20.691], [9.604, 8.288, 18.998], [5.674, 10.059, 20.882], [1.632, 9.939, 14.853], [5.108, 6.308, 13.484], [9.39, 2.906, 16.743], [8.707, 0.623, 13.85], [3.043, 2.044, 15.126], [7.347, 1.526, 17.841], [8.423, 8.849, 14.239], [9.624, 4.986, 14.609], [7.911, 6.792, 18.396], [1.912, 7.442, 18.058]]}, "structure_after_r2SCAN": {"cell_angstrom": [10.5, 10.5, 28.0], "elements": "O O O Si O O Si Si O O O O O O Si O O Si Si O O O Si O O Si Si Si Si O O O Si Si O O O O O O O O O Si O Si O O O O O O Si Si Si O Si O Si O Si O O Si O Si Si O O O O O O O Hf O O O Hf O O O Hf O O O O Hf Hf Hf O Hf Hf Hf O Hf Hf O Hf O Hf Hf O O O Hf Hf O O O O O Hf O O O Hf O O O Hf Hf O Hf O Hf Hf O O O O O O O O O Hf O O O O O O O O La O O O O La Dy Dy O", "tags": "0010101110110011100001100000111101010111100011001100110001111111000011002121222112111212221121211121112122122111121222122221211111122211222212121111111111", "positions_angstrom": [[1.993, 1.491, 8.892], [4.124, 2.274, 7.495], [2.589, 6.61, 11.319], [9.264, 4.665, 5.97], [8.932, 9.828, 10.556], [5.684, 2.677, 5.463], [4.961, 9.548, 9.538], [3.597, 3.711, 11.175], [10.056, 8.563, 12.521], [8.797, 4.752, 7.525], [7.229, 8.285, 12.577], [0.779, 5.783, 9.829], [2.145, 7.383, 7.955], [10.11, 0.345, 8.647], [6.35, 4.714, 10.786], [8.702, 7.408, 10.51], [3.628, 3.6, 9.588], [0.971, 0.713, 7.884], [4.201, 2.12, 5.889], [4.209, 0.537, 5.527], [8.827, 8.846, 5.98], [3.971, 2.322, 11.825], [8.607, 0.162, 9.218], [0.707, 1.694, 6.602], [6.186, 9.282, 5.96], [2.077, 8.446, 6.722], [9.853, 7.606, 6.29], [4.667, 9.713, 6.348], [2.349, 10.302, 13.082], [4.476, 7.767, 12.598], [7.251, 3.555, 11.531], [6.57, 4.542, 9.197], [0.854, 7.152, 8.92], [8.406, 2.621, 10.806], [7.365, 2.613, 7.594], [4.863, 4.705, 11.441], [4.688, 10.034, 7.936], [3.7, 8.741, 10.177], [10.842, 5.657, 12.647], [0.645, 8.347, 10.026], [2.107, 8.887, 12.367], [10.065, 7.369, 7.916], [2.804, 2.816, 5.316], [7.881, 3.848, 8.512], [5.145, 0.418, 10.409], [4.876, 0.991, 11.903], [1.689, 9.894, 7.327], [1.978, 3.761, 7.593], [9.678, 2.231, 11.652], [6.694, 6.217, 11.248], [3.549, 8.567, 6.047], [7.71, 10.076, 7.983], [3.257, 8.036, 11.602], [10.427, 1.605, 12.913], [2.926, 2.761, 8.462], [8.186, 3.61, 5.297], [1.425, 3.113, 6.208], [6.272, 8.583, 9.934], [9.819, 8.521, 10.939], [6.192, 1.301, 12.789], [7.203, 7.778, 11.024], [7.805, 1.389, 9.943], [3.921, 0.038, 12.77], [1.338, 5.587, 11.389], [9.304, 6.249, 5.554], [7.235, 2.443, 5.972], [7.643, 9.903, 6.373], [7.726, 0.898, 5.681], [8.978, 3.574, 9.646], [2.135, 4.159, 11.637], [0.268, 4.088, 5.637], [0.856, 7.983, 5.739], [9.778, 4.863, 22.382], [8.395, 9.3, 17.907], [3.234, 3.11, 22.006], [4.654, 10.242, 16.985], [9.776, 1.363, 22.378], [1.762, 10.111, 20.621], [11.149, 8.36, 20.907], [7.162, 0.622, 15.61], [7.045, 6.722, 17.367], [1.76, 3.112, 20.619], [3.909, 4.08, 15.695], [10.101, 10.45, 16.157], [11.16, 4.874, 18.711], [4.485, 10.118, 20.423], [5.519, 8.42, 18.783], [3.235, 10.111, 22.008], [3.235, 6.609, 22.002], [8.485, 6.61, 22.01], [10.604, 2.744, 14.044], [3.116, 0.746, 16.153], [5.901, 8.363, 20.904], [3.69, 9.355, 18.501], [4.529, 8.363, 22.374], [5.118, 6.514, 18.011], [7.194, 4.926, 16.283], [5.351, 4.119, 14.17], [8.481, 3.11, 22.007], [3.586, 4.904, 17.752], [9.854, 3.201, 18.281], [1.774, 5.984, 17.391], [2.086, 1.362, 22.434], [8.126, 5.927, 14.829], [4.529, 4.86, 22.373], [11.148, 1.361, 20.907], [10.379, 10.142, 18.099], [7.338, 8.364, 22.435], [7.011, 3.11, 20.616], [10.912, 1.451, 18.841], [5.818, 1.402, 18.782], [1.292, 0.881, 12.464], [6.146, 2.248, 14.521], [4.487, 6.612, 20.418], [5.153, 5.848, 15.996], [7.013, 6.612, 20.62], [5.896, 1.36, 20.907], [2.088, 4.864, 22.432], [10.556, 6.507, 16.491], [9.736, 10.111, 20.423], [8.484, 10.111, 22.007], [11.147, 4.861, 20.907], [9.779, 8.361, 22.38], [9.304, 1.728, 15.534], [2.088, 8.358, 22.433], [4.73, 3.122, 18.361], [7.047, 0.24, 17.559], [2.109, 10.272, 17.66], [2.125, 5.06, 15.569], [3.214, 2.509, 17.187], [8.54, 4.656, 17.754], [9.735, 6.611, 20.424], [1.763, 6.61, 20.613], [7.336, 4.861, 22.431], [7.906, 3.192, 15.086], [5.762, 3.303, 16.625], [5.9, 4.861, 20.902], [7.335, 1.36, 22.433], [4.482, 3.106, 20.42], [4.527, 1.362, 22.382], [5.841, 4.798, 18.836], [9.733, 3.114, 20.423], [10.923, 8.305, 18.756], [7.015, 10.112, 20.614], [2.187, 10.318, 14.687], [5.825, 6.414, 13.583], [10.472, 3.127, 16.437], [9.338, 0.661, 13.7], [4.161, 2.016, 14.93], [8.51, 1.634, 17.667], [8.851, 8.916, 14.22], [10.398, 4.949, 14.655], [9.1, 6.918, 18.197], [3.183, 7.525, 17.8]]}, "notes_on_the_results": {"known_limit": "Where our DFT code holds a lanthanide's 4f shell in the core, it uses pslibrary's PAW files with an added f projector. That projector was set by agreement with VASP, so a repeat in VASP isn't wholly independent. "}, "run_times": ["melt and quench of 2 cells with the learned potential PET-MAD, 64 runs (154 atoms): 1,974 to 5,751 s each on 4 vCPUs (AMD EPYC, Intel Xeon).", "r²SCAN relaxation in our DFT code, 128 runs (154 atoms): 101 to 719 s each on 16 vCPUs (AMD EPYC, Intel Xeon).", "HSE06 single point in our DFT code, 4 runs (154 atoms): 476 to 935 s each on 16 vCPUs (AMD EPYC, Intel Xeon)."]}